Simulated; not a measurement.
{"formula": "Co2ZnC", "space_group": "R-3m", "property": "electric field gradients and quadrupole couplings", "method": {"name": "r²SCAN", "program": "dft", "known_error": "In our tests on 74 crystals, 83 quadrupole couplings of various elements lay typically 10% from the measured ones, and within 25% four times in five, though small ones can be far off."}, "notes": ["The gradients are for atoms at rest. Vzz is the tensor's principal value of largest size. A coupling is the size of eQVzz/h, for the isotope's tabulated quadrupole moment Q (Stone, IAEA, INDC(NDS)-0833, 2021).", "The remaining notes are on the crystal's structure and ground state.", "r²SCAN puts the magnetic metals Cr, Fe and Co too low in energy beside many of their compounds, so one that has been made can seem unstable, most of all where that element is among its competing phases."], "caution": "Some of these results are doubtful; see the notes after them.", "structure": {"cell": {"a": 2.804, "c": 17.908}, "sites": [["Co", "6c", 0, 0, 0.2207], ["Zn", "3a", 0, 0, 0], ["C", "3b", 0, 0, 0.5]], "relaxed_in": "r²SCAN", "starting_structure": "a calculated one from the Alexandria database"}, "values": {"sites": {"Co": {"Vzz_1e21_V_per_m2": -0.2, "asymmetry": 0.0, "Vzz_axis": "along c", "isotope": "59Co", "quadrupole_coupling_size_MHz": 2.06, "highest_NQR_line_MHz": 0.44}, "Zn": {"Vzz_1e21_V_per_m2": -7.9, "asymmetry": 0.0, "isotope": "67Zn", "quadrupole_coupling_size_MHz": 23.3, "highest_NQR_line_MHz": 7.0}, "C": {"Vzz_1e21_V_per_m2": 0.59, "asymmetry": 0.0}}}, "ground_state": {"method": "r²SCAN", "program": "dft", "energy_above_hull_meV_per_atom": 194, "magnetic_order": "none"}, "notes_on_the_results": {"notes": ["By Löwdin's projections, Co's d orbitals hold 7.95 electrons, and dxy + dx²−y² − (dxz + dyz)/2 − dz² is −0.08, with z along the axis of Vzz. These counts move charge from anions to cations, so they compare only between sites with like neighbours, and to about 0.03 electron. A positive imbalance makes Vzz more positive, but uneven p orbitals, which aren't counted, often outweigh it.", "At Zn and C, a coarser mesh of k-points may change the gradient by up to a quarter, or by 0.04 × 10²¹ V/m² where it is small."]}, "run_times": {"this_property": ["r²SCAN single point with electric field gradients (4 atoms, 25,600 k-points): 11 s on 16 vCPUs (AMD EPYC).", "r²SCAN single point with electric field gradients (4 atoms, 10,800 k-points): 21 s on 4 vCPUs (AMD EPYC).", "r²SCAN single point (4 atoms, 6,272 k-points): 22 s on 4 vCPUs (AMD EPYC).", "Together these used 5.8 vCPU-minutes."]}}